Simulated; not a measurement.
{"formula": "Ba2YbNbO6", "space_group": "Fm-3m", "property": "effective masses", "method": {"name": "r²SCAN without spin–orbit coupling or phonons, as the bare bands' conductivity masses, averaged over each edge's carriers at 300 K", "program": "The DFT code and BoltzTraP2 26.3.1"}, "notes": ["The distance to the next band is the least at one k-point, among the states within 0.1 eV of the edge.", "The masses are averaged over magnetic domains.", "A density-of-states mass is that of one band with both spins which would hold as many carriers.", "Spin–orbit coupling on its heavy atoms can change the masses markedly.", "The moments are held in their order, which a real crystal may have lost at 300 K. Another order, even of nearly the same energy, can halve or double a heavy mass.", "The remaining notes are on the crystal's structure and ground state.", "r²SCAN binds trivalent Yb too weakly, by about 0.6 eV for each Yb atom beyond its usual error, and divalent YbCl₂ by 0.4, in our tests against measurement. It also puts Yb's filled 4f levels too high, which narrows the gap of a compound of divalent Yb or closes it.", "Beside the open 4f shell of trivalent Ce, Eu or Yb, the gap in r²SCAN usually opens at the 4f levels, and was 4 to 8 times too narrow in our tests on five oxides.", "With spin–orbit coupling a gap in r²SCAN is usually too narrow, so it needn't be nearer the real one than the gap without.", "r²SCAN can choose the wrong magnetic order, or give one to a crystal that really has none."], "caution": "Some of these results are doubtful; see the notes after them.", "structure": {"cell": {"a": 8.4}, "sites": [["Ba", "8c", 0.25, 0.25, 0.25], ["Yb", "4a", 0, 0, 0], ["Nb", "4b", 0.5, 0.5, 0.5], ["O", "24e", 0.2624, 0, 0]], "relaxed_in": "r²SCAN", "starting_structure": "a calculated one from the Materials Project"}, "values": {"electron_mass_mₑ": 14, "electron_density_of_states_mass_mₑ": 7.9, "effective_density_of_conduction_states_at_300_K_per_cm3": 5.6e+20, "conduction_bottom_at": "L", "distance_to_the_next_conduction_band_of_its_spin_eV": 2.09, "distance_to_the_conduction_bottom_of_the_other_spin_eV": 2.07, "hole_mass_mₑ": 3.8, "hole_density_of_states_mass_mₑ": 4.0, "effective_density_of_valence_states_at_300_K_per_cm3": 2e+20, "valence_top_at": "Γ", "distance_to_the_next_valence_band_of_its_spin_eV": 0.0, "distance_to_the_valence_top_of_the_other_spin_eV": 0.45}, "ground_state": {"method": "r²SCAN", "program": "dft", "energy_above_hull_meV_per_atom": 0, "magnetic_order": "ferromagnetic", "kind_of_order_is_decided_in_this_method": false}, "notes_on_the_results": {"notes": ["Two bands of one spin meet at the valence top.", "HSE06 puts the conduction bottom at Γ, so the electrons' masses may differ from these.", "HSE06 puts the valence top in the other spin, so the holes' masses may differ from these.", "The gap of these bands, 0.89 eV, is well under HSE06's, 4.51, so their edges may be other states than the real ones, or have other shapes.", "The remaining notes are on the crystal's structure and ground state.", "A distortion to a lower symmetry strains the crystal by up to 0.2%, which is averaged out in the structure that is given."], "on_the_method": {"known_error": "We have no test on magnets or on bands as narrow as its electrons' and holes', whose masses depend strongly on the functional, and whose real carriers often hop as small polarons."}}, "run_times": {"this_property": ["r²SCAN single point with band energies, 5 runs (10 atoms, 7×7×7 k-mesh, spin-polarised): from 17 s (bands at 68 k-points) to 30 s (bands at 320 k-points) on 16 vCPUs (AMD EPYC), summing to 1.9 min.", "BoltzTraP2, band interpolation and Boltzmann transport (10 atoms, 6 bands, 287 irreducible k-points): 7 s on 4 vCPUs (Intel Xeon).", "Together these used 30 vCPU-minutes."]}}